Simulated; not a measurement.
{"formula": "Cs4GaBr7", "space_group": "C2", "property": "refractive index and optical absorption", "method": {"name": "r²SCAN+rVV10 by independent particles, moved to HSE06's gap, without excitons, local fields, phonons or spin–orbit coupling", "program": "dft", "known_error": "In our tests on 54 crystals with direct gaps over 1.2 eV, it missed the refractive index measured below the gap by 3% on average, while Abbe numbers were about a quarter too high, and absorption near the edge was often only half the measured."}, "notes": ["The onsets share the error of HSE06's gap. In our tests on 31 oxides and halides of Zn, Cd, Ga, In, Ge, Sn or Sb, HSE06's gap was nearly always narrower than the measured one, by 0.55 eV on average.", "The remaining notes are on the crystal's structure and ground state.", "The gap of a halide in r²SCAN+rVV10 is typically 25 to 35% too narrow, by our tests."], "caution": "Some of these results are doubtful; see the notes after them.", "values": {"refractive_index_at_long_wavelengths": 1.72, "electronic_permittivity": 2.95, "refractive_index_at_589_nm": 1.75, "refractive_index_at_589_nm_by_polarisation": {"at 57° from c": 1.74, "along b": 1.75, "at 27° from a": 1.76}, "birefringence_at_long_wavelengths": 0.013, "birefringence_at_589_nm": 0.015, "abbe_number": 29, "onset_of_direct_absorption_at_1_per_μm_eV": 3.82, "onset_above_band_gap_eV": 0.1, "onset_of_direct_absorption_at_10_per_μm_eV": 5.71, "direct_absorption_at_589_nm_per_μm": 0, "efficiency_of_an_ideal_solar_cell_0.5_μm_thick_by_direct_absorption_percent": 0.3}, "structure": {"cell": {"a": 15.051, "b": 7.145, "c": 10.45, "beta": 119.95}, "sites": [["Cs", "4c", 0.1328, 0.0078, 0.8249], ["Cs", "4c", 0.148, 0.5, 0.5171], ["Ga", "2a", 0, 0.4866, 0], ["Br", "2a", 0, 0.8128, 0], ["Br", "4c", 0.0966, 0.5018, 0.8324], ["Br", "4c", 0.122, 0.9979, 0.4782], ["Br", "4c", 0.1345, 0.3057, 0.1766]], "relaxed_in": "r²SCAN+rVV10", "starting_structure": "a guess, made by putting other elements into a known structure and scaling its cell"}, "ground_state": {"method": "r²SCAN+rVV10", "program": "dft", "energy_above_hull_meV_per_atom": 84, "magnetic_order": "none"}, "notes_on_the_results": {"notes": ["Every transition is moved up by 0.77 eV, which makes the least direct gap 3.74 eV, as in HSE06. That is also its band gap, to within 0.02 eV.", "The transition across r²SCAN+rVV10's least direct gap, at Γ, is weak: its Kane energy 2|p|²/m is 0.21 eV, as a mean over polarisations. The first transition at that point whose mean Kane energy is 1 eV or more lies 1.01 eV higher.", "Some polarisation reaches 1 per μm at 3.75 eV, and at 3.89 eV all of them do, a spread of 0.14 eV. The first polarisation lies at 21° from a and the last along b, 90° apart.", "Up to 11 eV, the mean ε₂, smoothed by 0.1 eV, has peaks of 0.51 at 4.2 eV, 0.63 at 5.0 eV, 0.78 at 5.8 eV and 6.1 at 7.3 eV.", "Spin–orbit coupling, which is left out, narrows the band gap by 0.07 eV, and may move the onsets by as much."]}, "run_times": {"this_property": ["HSE06 single point with band energies (12 atoms, 30 k-points, bands at 4 k-points): 44 s on 32 vCPUs (Intel Xeon).", "r²SCAN+rVV10 single point with independent-particle optics (12 atoms, 45 k-points, 130 bands, k·p interpolation between the k-points): 2.1 min on 4 vCPUs (Intel Xeon).", "r²SCAN+rVV10 single point with independent-particle optics (12 atoms, 45 k-points, 1 k-point for the optics, 32 empty bands): 1.7 min on 4 vCPUs (Intel Xeon).", "Together these used 39 vCPU-minutes."]}}